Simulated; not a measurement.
{"formula": "S8O", "space_group": "Pca2_1", "property": "effective masses", "method": {"name": "r²SCAN+rVV10 without spin–orbit coupling or phonons, as the bare bands' conductivity masses, averaged over each edge's carriers at 300 K", "program": "The DFT code and BoltzTraP2 26.3.1"}, "notes": ["A carrier's mass is the harmonic mean over directions.", "The distance to the next band is the least at one k-point, among the states within 0.1 eV of the edge.", "Coordinates of k are in the reciprocal axes of the conventional cell.", "The remaining notes are on the crystal's structure and ground state.", "In a crystal of molecules, the gap in r²SCAN+rVV10 was typically 35 to 45% narrower than by G₀W₀ in our tests."], "caution": "Some of these results are doubtful; see the notes after them.", "values": {"electron_mass_mₑ": 1.8, "electron_masses_by_direction_mₑ": {"along a": 1.1, "along b": 2.0, "along c": 3.4}, "electron_density_of_states_mass_mₑ": 2.1, "effective_density_of_conduction_states_at_300_K_per_cm3": 7.7e+19, "conduction_bottom_at": "Γ", "distance_to_the_next_conduction_band_eV": 0.12, "hole_mass_mₑ": 4.1, "hole_masses_by_direction_mₑ": {"along c": 2.9, "along b": 5.0, "along a": 5.9}, "hole_density_of_states_mass_mₑ": 5.5, "effective_density_of_valence_states_at_300_K_per_cm3": 3.3e+20, "valence_top_at": "near k = (0, 0.5, 0.42)", "distance_to_the_next_valence_band_eV": 0.0}, "structure": {"cell": {"a": 13.177, "b": 8.01, "c": 7.91}, "sites": [["S", "4a", 0.0214, 0.0275, 0], ["S", "4a", 0.0311, 0.5342, 0.4914], ["S", "4a", 0.0915, 0.1406, 0.5696], ["S", "4a", 0.093, 0.3235, 0.3882], ["S", "4a", 0.121, 0.4524, 0.9201], ["S", "4a", 0.1457, 0.986, 0.1382], ["S", "4a", 0.2043, 0.5668, 0.0969], ["S", "4a", 0.2353, 0.8135, 0.9755], ["O", "4a", 0.1809, 0.8092, 0.8117]], "relaxed_in": "r²SCAN+rVV10", "starting_structure": "a measured one from the Crystallography Open Database"}, "ground_state": {"method": "r²SCAN+rVV10", "program": "dft", "energy_above_hull_meV_per_atom": 48, "magnetic_order": "none"}, "notes_on_the_results": {"on_the_method": {"known_error": "We have no test on crystals of molecules or on bands as narrow as its holes', whose masses depend strongly on the functional, and whose real carriers often hop as small polarons."}}, "run_times": {"this_property": ["r²SCAN+rVV10 single point with band energies, 7 runs (36 atoms, 18 k-points): from 14 s (bands at 1 k-point) to 3.9 min (bands at 320 k-points) on 16 vCPUs, summing to 14 min.", "BoltzTraP2, band interpolation and Boltzmann transport (36 atoms, 14 bands, 437 irreducible k-points): 13 s on 4 vCPUs (AMD EPYC).", "Together these used 3.8 vCPU-hours."]}}